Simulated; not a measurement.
{"formula": "Zr2PdPt9", "space_group": "P4/mmm", "property": "optical response and colour of a metal", "method": {"name": "r²SCAN", "program": "dft", "known_error": "In our tests on 21 metals, its reflectance near 633 nm missed the measured one by 4 percentage points in the median, but by 19 to 28 in copper, TiN and AuAl₂, and in an earlier test by 38 in VN."}, "notes": ["The spectrum is that of independent particles, without local fields or spin–orbit coupling. The free electrons' damping isn't calculated, but taken as 0.1 eV. The transitions between bands are smeared by 0.1 eV, and their lifetimes, which would smooth peaks and dips, are left out.", "A reflectance is a flat surface's at normal incidence, and the colour is that of its mirror reflection in daylight. They and ε are means over polarisations. The film is free-standing and has that mean ε, and the sunlight is AM1.5G. The sphere is far smaller than the wavelength, and a value for a range is a mean over photon energy.", "The lowest plasmon is taken as the first energy at which ε₁ rises through zero with an ε₂ under 2, or under 5 if that zero is sharp."], "values": {"unscreened_plasma_energy_of_free_electrons_eV": 4.11, "least_unscreened_plasma_energy_over_polarisations_eV": 3.0, "polarisation_of_plasmon_and_onset": "across c", "lowest_plasmon_eV": null, "interband_onset_eV": null, "reflectance_percent": {"450 nm": 57, "550 nm": 62, "633 nm": 66, "650 nm": 66}, "permittivity_at_633_nm": {"ε1": -4.2, "ε2": 40}, "interband_ε2": {"0.5 eV": 69, "0.75 eV": 41, "1 eV": 32, "1.25 eV": 27, "1.5 eV": 33, "2 eV": 37, "3 eV": 19, "5 eV": 9.1}, "plasmonic_quality_−ε1/ε2_at_633_nm": 0.11, "colour_CIELAB": {"L*": 83, "a*": 0, "b*": 5, "C*": 5}, "sunlight_absorbed_by_an_opaque_piece_percent": 38, "daylight_through_a_10_nm_film_percent": 14, "width_of_hyperbolic_range_eV": 0.0, "absorption_of_a_small_sphere_in_water_um2_per_um3": {"400 to 700 nm": 11, "700 to 1350 nm": 3.8}, "mean_interband_ε2_from_800_to_2500_nm": 37}, "structure": {"cell": {"a": 3.995, "c": 11.97}, "sites": [["Zr", "2g", 0, 0, 0.3271], ["Pd", "1a", 0, 0, 0], ["Pt", "1c", 0.5, 0.5, 0], ["Pt", "2e", 0, 0.5, 0.5], ["Pt", "2h", 0.5, 0.5, 0.3333], ["Pt", "4i", 0, 0.5, 0.1664]], "relaxed_in": "r²SCAN", "starting_structure": "a calculated one from the Alexandria database"}, "ground_state": {"method": "r²SCAN", "program": "dft", "energy_above_hull_meV_per_atom": 7, "magnetic_order": "none"}, "notes_on_the_results": {"notes": ["The free electrons' plasma energy is 4.11 eV (4.6 across c and 3.0 along c). The plasmon is given for light polarised across c, where the crystal conducts best. That polarisation's ε₁ first rises through zero at 1.22 eV, but with an ε₂ of 25 that is too damped to count as a plasmon. That polarisation has no plasmon up to 24 eV.", "Up to 8 eV, the mean ε₂ of the transitions between bands has a local peak of 46 at 1.8 eV. For light polarised across c, the ε₂ of the transitions between bands is already over 1 at 0.3 eV, the lowest energy that is looked at, so no onset is given.", "At 633 nm, depending on the polarisation, it reflects 64% across c and 68% along c, a contrast of 4 points.", "The absorption of a small sphere of it in water has no strong, clear peak between 0.5 and 5 eV, but rises to 54 μm² per μm³ by 5 eV. The sphere's plasmon needs ε₁ near −3.5 and a small ε₂.", "From 0.53 eV to 1.21 eV, ε₁ is negative for one polarisation and positive for another, and that is the widest of several such stretches. But to count as hyperbolic it has to be larger in size than ε₂ in both, and no such range is 0.05 eV wide. Within that stretch it comes nearest at 0.94 eV, where ε is −17 + 32i across c and 21 + 39i along c."]}, "run_times": {"this_property": ["r²SCAN single point with independent-particle optics (12 atoms, 324 k-points, 162-point k-mesh for the optics, 222 bands, k·p interpolation between the k-points): 3.6 min on 4 vCPUs (Intel Xeon)."]}}